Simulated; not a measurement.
{"material": "amorphous SiO₂/largely crystalline HfO₂ with an oxide layer of 75% Lu and 25% W", "family": "dipole layers between amorphous silica and largely crystalline hafnia", "design": {"dopant": "W", "codopant": "Lu", "share": 75}, "added_cations_1e14_per_cm2": {"Lu": 5.44, "W": 1.81}, "method": "Learned potentials made this structure. NEP89 quenched the two films, and PET-MAD relaxed them, and then, with every mass set to 25 u, melted the middle of the stack at 5000 K, held it at 3200 K for 4.5 ps, cooled it to 1400 K in 9 ps and then to 100 K, and relaxed it. r²SCAN at 500 eV (PAW, Γ point, dipole correction) then relaxed it for up to 12 steps, towards 0.12 eV/Å. Atoms tagged 0 stayed where the potentials put them, and those tagged 2 moved as one body. The undoped stacks' and crystalline oxides' values were calculated beforehand in the DFT code, with the same PAW files. A threshold shift is the vacuum step of a blank, which is the same stack with a layer of HfO₂, less this stack's.", "check_against_measurements": "This method missed its check: for six elements, differences between mean shifts were 0.32 V off, where 0.25 was allowed and predicting no change gives 0.44. That supports a large change's direction, and not its size. The other quantities are unchecked. No measured shift was compared for Lu. No measured shift was compared for W.", "limits": "There is no silicon channel, gate metal or fixed charge, and the layer was put at the interface by hand. The potentials have no explicit long-range electrostatics. PET-MAD's energies favour large dipoles more than r²SCAN's do, so it probably exaggerates differences between layers. The slab's free faces can set its gap. The melt's height is fixed by an assumed volume for each oxide, which the added thickness mostly repeats.", "note": "This is one small glass. Its step scatters from glass to glass by 0.6 to 1.2 V, depending on the layer, so only the mean of many is a prediction. A state's shares are as the DFT code divides it among the atoms, and another division would give other shares.", "zero_of_the_shifts": "The blank only adds HfO₂ to HfO₂, which should shift nothing, yet its vacuum step lies 0.26 ± 0.05 V from that of the stack with no layer, for an unknown cause. So the zero of these shifts is unsure by about that much, and those from the blank were mostly more negative than the measured ones. This layer's mean shift is negative from the blank and positive from the stack with no layer, so the calculation doesn't show which way it moves a threshold.", "threshold_shift_of_all_cells_V": {"mean": -0.104, "standard_error": 0.07, "cells": 127, "mean_from_the_stack_with_no_layer": 0.164}, "r2SCAN": {"vacuum_step_hafnia_less_silica_eV": -1.688, "slab_gap_eV": 2.715, "highest_filled_state_shares": {"O": 0.9, "Si": 0.02, "Hf": 0.02, "Lu": 0.06, "W": 0.0}, "lowest_empty_state_shares": {"O": 0.37, "Si": 0.01, "Hf": 0.02, "Lu": 0.02, "W": 0.59}, "threshold_shift_V": -0.088, "largest_force_left_eV_per_angstrom": 0.119, "dopants": {"Lu": {"effective_coordination_number": 4.68, "oxygen_bond_angstrom": 2.182, "share_of_its_oxygens_on_Si": 0.61, "share_of_its_oxygens_on_Hf": 0.35}, "W": {"effective_coordination_number": 4.48, "oxygen_bond_angstrom": 1.84, "share_of_its_oxygens_on_Si": 0.2, "share_of_its_oxygens_on_Hf": 0.6}}, "Si_O_Si_bridges": 41, "oxygens_on_one_Si": 14, "O_O_bonds": 0}, "structure_from_the_learned_potentials": {"cell_angstrom": [10.5, 10.5, 30.0], "elements": "O O Si O Si Si Si O O O O Si O O O O O O O Si O Si O Si O Si Si O O Si O Si O O O O O Si O O Si O Si Si O O Si O O O O Si Si O O O Si O Si O O O O O O O O Si O Si Si O O O O O Hf O O Hf Hf Hf O O Hf O O O O O Hf O O Hf Hf Hf Hf O O O O O Hf O Hf O O O Hf O O O O O O O Hf Hf Hf Hf Hf O Hf Hf O O O O O O Hf O O Hf O O O Hf O O Hf O O O O O O Lu O O W Lu O W O O Lu O O O Lu Lu Lu O O O O", "tags": "10101110010010010110101010010010010000111011101000000100111001110110001011212111111121122221121212111121122121122222111111212111111121111221111111111111111111111111111", "positions_angstrom": [[3.67, 1.282, 10.007], [4.858, 1.587, 7.669], [4.879, 6.745, 9.568], [4.294, 5.002, 6.748], [0.345, 10.37, 12.671], [4.714, 4.522, 14.167], [3.124, 6.926, 14.387], [9.667, 4.363, 6.152], [8.791, 8.791, 8.295], [3.94, 3.312, 14.885], [9.619, 6.216, 7.815], [8.195, 3.984, 6.773], [3.917, 5.775, 10.412], [8.882, 0.385, 5.201], [7.023, 5.058, 6.417], [10.0, 3.038, 10.41], [2.601, 3.229, 5.936], [6.936, 1.729, 13.555], [8.403, 5.033, 10.727], [2.325, 1.642, 6.037], [3.24, 6.967, 12.751], [7.65, 1.052, 6.047], [6.362, 4.373, 14.358], [9.894, 7.629, 8.552], [3.507, 8.339, 15.172], [5.708, 5.776, 7.004], [1.197, 8.036, 6.276], [4.323, 5.905, 14.88], [0.794, 8.129, 7.873], [0.125, 5.529, 6.722], [5.545, 7.782, 10.603], [8.999, 10.402, 8.301], [2.305, 1.253, 7.64], [1.718, 5.029, 11.756], [0.942, 1.291, 5.294], [7.701, 0.554, 7.599], [5.988, 5.991, 8.592], [3.509, 1.893, 8.547], [5.4, 9.507, 12.595], [6.422, 7.2, 13.188], [3.21, 5.566, 11.852], [0.524, 9.231, 5.423], [6.263, 8.262, 11.998], [3.23, 1.878, 14.777], [7.766, 2.316, 10.629], [8.339, 3.732, 8.37], [0.291, 1.265, 15.13], [3.242, 3.494, 8.556], [4.696, 9.592, 7.113], [5.389, 7.23, 6.343], [7.774, 2.646, 5.994], [4.857, 0.524, 6.412], [4.173, 8.086, 7.02], [9.34, 6.692, 12.593], [3.883, 7.493, 8.514], [3.593, 0.827, 5.428], [8.448, 3.682, 9.949], [10.274, 9.006, 12.127], [9.26, 7.928, 11.548], [1.544, 5.079, 7.382], [6.196, 0.616, 5.513], [0.08, 1.03, 16.7], [1.608, 2.019, 14.577], [9.93, 7.402, 10.152], [0.556, 6.672, 5.655], [9.34, 0.374, 9.796], [7.797, 8.607, 11.47], [10.387, 0.167, 5.781], [2.803, 8.039, 6.16], [2.924, 4.26, 7.151], [9.244, 1.604, 10.816], [10.269, 0.291, 7.391], [4.999, 2.757, 21.597], [7.636, 9.827, 20.317], [6.097, 4.517, 22.976], [7.361, 2.739, 16.262], [1.822, 6.263, 23.952], [0.493, 8.023, 20.785], [0.559, 1.064, 20.836], [1.505, 6.415, 20.12], [5.651, 6.286, 19.4], [3.687, 0.926, 18.164], [3.055, 4.737, 19.886], [8.472, 7.973, 21.956], [9.508, 1.014, 23.73], [8.488, 1.002, 22.028], [3.106, 0.937, 20.253], [6.096, 1.016, 22.983], [8.294, 2.764, 24.077], [3.152, 8.015, 23.914], [6.985, 6.269, 22.357], [8.073, 1.147, 18.23], [8.099, 4.09, 18.254], [1.823, 9.76, 23.956], [3.996, 8.083, 22.03], [6.986, 2.766, 22.358], [1.483, 2.735, 20.245], [8.292, 6.259, 24.073], [2.589, 6.188, 22.07], [4.544, 9.595, 17.3], [2.997, 8.019, 20.258], [5.045, 6.288, 21.354], [9.509, 4.515, 23.717], [6.952, 9.785, 16.08], [9.373, 2.706, 17.201], [3.148, 1.013, 23.903], [0.071, 2.757, 23.014], [8.323, 8.54, 18.048], [6.986, 9.767, 22.361], [8.505, 4.534, 21.958], [0.797, 8.514, 16.549], [8.291, 9.761, 24.083], [0.07, 6.262, 23.017], [0.07, 9.76, 23.025], [6.095, 8.017, 22.984], [0.783, 4.51, 24.79], [4.047, 4.489, 22.075], [4.102, 0.99, 22.068], [6.586, 9.73, 18.12], [9.082, 4.602, 19.946], [6.554, 2.752, 18.513], [7.576, 2.665, 20.382], [9.508, 8.015, 23.726], [9.059, 8.123, 19.9], [3.15, 4.516, 23.902], [2.203, 9.98, 18.365], [5.577, 0.936, 18.858], [2.568, 9.754, 22.124], [9.061, 7.104, 15.585], [5.546, 4.229, 19.404], [2.632, 8.415, 17.182], [5.042, 9.764, 21.552], [0.782, 1.015, 24.799], [9.048, 0.947, 20.044], [10.156, 4.237, 16.438], [1.907, 6.83, 18.177], [4.694, 2.924, 17.442], [1.821, 2.762, 23.95], [0.781, 8.009, 24.797], [0.576, 4.551, 20.608], [1.532, 9.776, 20.273], [8.769, 4.184, 13.525], [10.107, 9.819, 19.41], [2.552, 2.902, 22.043], [4.243, 4.534, 12.628], [7.519, 6.192, 20.268], [10.064, 2.726, 19.19], [3.806, 0.228, 11.748], [1.701, 6.434, 14.88], [2.365, 4.626, 16.936], [7.72, 2.933, 14.462], [0.422, 6.188, 16.492], [9.934, 6.318, 19.202], [3.611, 4.303, 18.074], [5.855, 8.147, 19.051], [9.401, 2.113, 14.851], [10.179, 4.827, 11.936], [1.842, 0.033, 12.24], [4.048, 1.026, 13.677], [0.081, 10.359, 14.321], [5.036, 9.924, 15.06], [9.256, 9.081, 16.239], [7.926, 6.178, 14.104], [2.441, 2.609, 18.501], [9.856, 1.118, 12.211], [4.499, 5.91, 17.756], [3.486, 0.954, 16.076]]}, "structure_after_r2SCAN": {"cell_angstrom": [10.5, 10.5, 30.0], "elements": "O O Si O Si Si Si O O O O Si O O O O O O O Si O Si O Si O Si Si O O Si O Si O O O O O Si O O Si O Si Si O O Si O O O O Si Si O O O Si O Si O O O O O O O O Si O Si Si O O O O O Hf O O Hf Hf Hf O O Hf O O O O O Hf O O Hf Hf Hf Hf O O O O O Hf O Hf O O O Hf O O O O O O O Hf Hf Hf Hf Hf O Hf Hf O O O O O O Hf O O Hf O O O Hf O O Hf O O O O O O Lu O O W Lu O W O O Lu O O O Lu Lu Lu O O O O", "tags": "10101110010010010110101010010010010000111011101000000100111001110110001011212111111121122221121212111121122121122222111111212111111121111221111111111111111111111111111", "positions_angstrom": [[3.672, 1.274, 10.002], [4.858, 1.587, 7.669], [4.891, 6.752, 9.563], [4.294, 5.002, 6.748], [0.444, 10.391, 12.659], [4.889, 4.566, 14.134], [3.388, 7.02, 14.374], [9.667, 4.363, 6.152], [8.791, 8.791, 8.295], [4.084, 3.384, 14.861], [9.619, 6.216, 7.815], [8.195, 3.984, 6.773], [3.936, 5.77, 10.39], [8.882, 0.385, 5.201], [7.023, 5.058, 6.417], [10.071, 3.055, 10.328], [2.601, 3.229, 5.936], [7.076, 1.621, 13.734], [8.483, 5.062, 10.71], [2.325, 1.642, 6.037], [3.408, 7.006, 12.734], [7.65, 1.052, 6.047], [6.522, 4.348, 14.325], [9.894, 7.629, 8.552], [3.805, 8.457, 15.088], [5.708, 5.776, 7.004], [1.197, 8.036, 6.276], [4.566, 5.969, 14.843], [0.794, 8.129, 7.873], [0.125, 5.529, 6.722], [5.55, 7.788, 10.618], [8.999, 10.402, 8.301], [2.305, 1.253, 7.64], [1.839, 5.034, 11.857], [0.942, 1.291, 5.294], [7.701, 0.554, 7.599], [5.988, 5.991, 8.592], [3.509, 1.893, 8.547], [5.574, 9.506, 12.615], [6.581, 7.168, 13.159], [3.33, 5.584, 11.873], [0.524, 9.231, 5.423], [6.363, 8.228, 11.978], [3.404, 1.94, 14.715], [7.851, 2.347, 10.685], [8.339, 3.732, 8.37], [0.51, 1.344, 15.101], [3.242, 3.494, 8.556], [4.696, 9.592, 7.113], [5.389, 7.23, 6.343], [7.774, 2.646, 5.994], [4.857, 0.524, 6.412], [4.173, 8.086, 7.02], [9.453, 6.688, 12.582], [3.883, 7.493, 8.514], [3.593, 0.827, 5.428], [8.495, 3.704, 9.945], [10.271, 9.047, 12.183], [9.341, 7.925, 11.541], [1.544, 5.079, 7.382], [6.196, 0.616, 5.513], [0.442, 1.194, 16.687], [1.792, 2.082, 14.456], [10.03, 7.427, 10.151], [0.556, 6.672, 5.655], [9.357, 0.381, 9.793], [7.867, 8.557, 11.386], [10.387, 0.167, 5.781], [2.803, 8.039, 6.16], [2.924, 4.26, 7.151], [9.334, 1.629, 10.794], [10.269, 0.291, 7.391], [5.368, 2.884, 21.574], [7.994, 9.955, 20.29], [6.468, 4.649, 22.939], [7.602, 2.876, 16.288], [2.194, 6.396, 23.916], [0.844, 8.139, 20.744], [0.915, 1.204, 20.812], [1.887, 6.566, 20.074], [6.012, 6.416, 19.363], [4.01, 1.047, 18.12], [3.412, 4.889, 19.845], [8.845, 8.098, 21.914], [9.879, 1.147, 23.694], [8.861, 1.133, 21.994], [3.467, 1.042, 20.215], [6.467, 1.149, 22.946], [8.665, 2.897, 24.04], [3.523, 8.147, 23.877], [7.356, 6.402, 22.321], [8.408, 1.28, 18.198], [8.428, 4.216, 18.236], [2.194, 9.893, 23.919], [4.369, 8.215, 22.004], [7.357, 2.898, 22.321], [1.828, 2.872, 20.218], [8.663, 6.391, 24.036], [2.952, 6.314, 22.037], [4.875, 9.75, 17.219], [3.367, 8.14, 20.246], [5.416, 6.425, 21.324], [9.881, 4.647, 23.681], [7.267, 9.895, 16.009], [9.689, 2.828, 17.172], [3.519, 1.145, 23.867], [0.442, 2.889, 22.977], [8.66, 8.706, 18.004], [7.357, 9.899, 22.324], [8.878, 4.674, 21.915], [1.018, 8.668, 16.501], [8.662, 9.893, 24.046], [0.441, 6.395, 22.98], [0.441, 9.893, 22.989], [6.466, 8.149, 22.948], [1.154, 4.642, 24.753], [4.419, 4.62, 22.037], [4.468, 1.118, 22.03], [6.899, 9.867, 18.056], [9.442, 4.748, 19.895], [6.871, 2.88, 18.515], [7.933, 2.786, 20.36], [9.879, 8.147, 23.689], [9.412, 8.26, 19.841], [3.521, 4.649, 23.865], [2.532, 10.105, 18.34], [5.905, 1.058, 18.824], [2.936, 9.885, 22.094], [9.28, 7.134, 15.567], [5.891, 4.357, 19.417], [2.864, 8.603, 17.061], [5.413, 9.895, 21.524], [1.154, 1.147, 24.763], [9.404, 1.077, 20.003], [10.433, 4.356, 16.363], [2.281, 7.029, 18.129], [5.027, 3.055, 17.407], [2.193, 2.894, 23.914], [1.152, 8.142, 24.761], [0.928, 4.703, 20.561], [1.886, 9.911, 20.25], [8.912, 4.167, 13.503], [10.463, 9.951, 19.403], [2.918, 3.034, 22.004], [4.417, 4.578, 12.597], [7.884, 6.331, 20.221], [10.418, 2.862, 19.154], [3.918, 0.186, 11.718], [1.986, 6.586, 14.971], [2.661, 4.762, 16.953], [7.888, 2.93, 14.489], [0.674, 6.309, 16.555], [10.297, 6.454, 19.086], [3.953, 4.442, 18.038], [6.204, 8.273, 19.0], [9.594, 2.157, 14.876], [10.287, 4.828, 11.893], [1.948, -0.038, 12.22], [4.208, 1.093, 13.601], [0.237, 10.43, 14.318], [5.332, 10.062, 14.973], [9.46, 9.136, 16.1], [8.092, 6.177, 14.134], [2.795, 2.736, 18.494], [10.007, 1.168, 12.175], [4.909, 5.984, 17.688], [3.679, 1.047, 16.029]]}, "run_times": ["melt and quench of 2 cells with the learned potential PET-MAD, 64 runs (167 atoms): 3,317 to 6,830 s each on 4 vCPUs (AMD EPYC).", "r²SCAN relaxation, 128 runs (167 atoms): 148 to 882 s each on 16 vCPUs (AMD EPYC, Intel Xeon).", "HSE06 single point, 4 runs (167 atoms): 535 to 853 s each on 16 vCPUs (AMD EPYC, Intel Xeon)."]}